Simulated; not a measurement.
{"formula": "La3AsP2", "space_group": "I4/mmm", "property": "Bader charges", "method": {"name": "r²SCAN+rVV10, with Bader's analysis of the density", "program": "our DFT code", "known_error": "In our tests on over 100 crystals, our DFT code's and VASP's mean charges of an element differed by 0.01 e in the median, and by about 0.3 e at most, in perchlorates, where our DFT code's match a calculation with all the electrons."}, "notes": ["A Bader charge is not an oxidation state: in a salt it's usually smaller, and in an alloy it also counts how the atoms share the space.", "Our own script averages the atoms' charges, and gives any maximum of the density on a bond between two like atoms of a non-metal or metalloid to those atoms.", "Electrons between the atoms, as in an electride, count as an atom's unless the density has a maximum there."], "caution": "The crystal's structure or ground state is in some doubt; see the notes after the results.", "structure": {"cell": {"a": 4.309, "c": 18.274}, "sites": [["La", "2a", 0, 0, 0], ["La", "4e", 0, 0, 0.3316], ["As", "2b", 0, 0, 0.5], ["P", "4e", 0, 0, 0.1668]], "relaxed_in": "r²SCAN+rVV10", "starting_structure": "a calculated one from the Alexandria database"}, "values": {"mean_charges_e": {"La": 1.7, "As": -1.66, "P": -1.73}, "mean_basin_volumes_Å3": {"La": 22.6, "As": 34.8, "P": 33.6}}, "ground_state": {"method": "r²SCAN+rVV10", "program": "our DFT code", "energy_above_hull_meV_per_atom": 5, "magnetic_order": "none"}, "notes_on_the_results": {"notes": ["The remaining notes are on the crystal's structure and ground state.", "The ground state's bands, in r²SCAN+rVV10, touch or overlap only slightly, and that functional can close a real gap."]}, "run_times": {"this_property": ["Our DFT code, r²SCAN+rVV10 single point with Bader charges (6 atoms, 512 k-points): 17 s on 4 vCPUs (AMD EPYC)."]}}